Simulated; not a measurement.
{"formula": "Sr2DyCu2GaO7", "space_group": "Ima2", "property": "magnetic ordering temperature, exchange couplings and magnons", "method": {"name": "r²SCAN linear response, with a classical Monte Carlo", "program": "Our DFT code and UppASD 6.0.2"}, "notes": ["These values belong to the calculated collinear order, which may well not be the real one, and another order would have others.", "The spins are turned slightly, with all the electrons free to relax, and the energy is mapped on E = −Σ J e·e over pairs of unit vectors, so a positive J favours parallel spins.", "The response leaves out the U with which the crystal was relaxed.", "The Curie–Weiss temperature is much rougher than an ordering temperature, and can have the wrong sign where couplings compete.", "A coupling's neighbours are the number of such pairs that an atom of its first site has, on average.", "With the same couplings, quantum spins S would have mean-field and Curie–Weiss temperatures (S + 1)/S times as large as these classical ones.", "The remaining notes are on the crystal's structure and ground state.", "Dy is calculated as trivalent, with its 4f electrons held in the core, so their moment and levels are left out. Its PAW file is pslibrary's, regenerated with an added f projector that was set by agreement with VASP.", "In our tests on ten oxides and oxychlorides of divalent Cu, the gap in r²SCAN with a U missed measured ones by 0.4 eV on average, and was from 1.0 too narrow to 0.4 too wide.", "r²SCAN+U can choose the wrong magnetic order, or give one to a crystal that really has none."], "caution": "Some of these results are doubtful; see the notes after them.", "values": {"neel_temperature_without_4f_moments_K": 230, "mean_field_temperature_without_4f_moments_K": 397, "curie_weiss_temperature_without_4f_moments_K": -336, "model_keeps_the_order": true, "magnon_bandwidth_meV": 427, "fastest_magnon_speed_km_per_s": 140, "mean_spins_with_what_they_induce_μB": {"Cu": 0.65}, "chief_couplings": [{"pair": "Cu–Cu", "distance_Å": 3.3, "neighbours": 1, "spins": "opposed", "J_meV": -2.6}, {"pair": "Cu–Cu", "distance_Å": 3.84, "neighbours": 4, "spins": "opposed", "J_meV": -20.4}, {"pair": "Cu–Cu", "distance_Å": 5.06, "neighbours": 4, "spins": "parallel", "J_meV": 0.5}, {"pair": "Cu–Cu", "distance_Å": 5.38, "neighbours": 2, "spins": "parallel", "J_meV": 4.8}, {"pair": "Cu–Cu", "distance_Å": 5.47, "neighbours": 2, "spins": "parallel", "J_meV": 5.8}, {"pair": "Cu–Cu", "distance_Å": 7.68, "neighbours": 4, "spins": "parallel", "J_meV": -4.6}, {"pair": "Cu–Cu", "distance_Å": 10.76, "neighbours": 2, "spins": "parallel", "J_meV": 1.6}, {"pair": "Cu–Cu", "distance_Å": 11.43, "neighbours": 2, "spins": "opposed", "J_meV": -0.12}, {"pair": "Cu–Cu", "distance_Å": 11.43, "neighbours": 2, "spins": "opposed", "J_meV": 0.0}]}, "structure": {"cell": {"a": 22.832, "b": 5.473, "c": 5.382}, "sites": [["Sr", "8c", 0.1506, 0.0155, 0], ["Dy", "4a", 0, 0, 0.0028], ["Cu", "8c", 0.0723, 0.5007, 0.0033], ["Ga", "4b", 0.25, 0.5703, 0.9608], ["O", "4b", 0.25, 0.618, 0.6115], ["O", "8c", 0.0618, 0.2446, 0.2482], ["O", "8c", 0.0641, 0.7548, 0.7584], ["O", "8c", 0.176, 0.0425, 0.5253]], "relaxed_in": "r²SCAN+U (U = 3 eV on Cu)", "starting_structure": "a calculated one from the Materials Project"}, "ground_state": {"method": "r²SCAN+U", "program": "our DFT code", "energy_above_hull_meV_per_atom": 0, "magnetic_order_without_4f_moments": "antiferromagnetic"}, "notes_on_the_results": {"notes": ["In this calculation it is an insulator. The 4f spins of Dy are left out, since those electrons are held in the core. So these results are for the other spins alone. In the real crystal the 4f spins couple to those, which can change the order, its temperature and its magnons, most where the other spins' own couplings are weak.", "All of one atom's couplings add up to: Cu +102 meV. In such a sum each counts as positive where it favours this order. The model fades them out between 7 and 14 Å, and each sum is of the faded ones, though the chief couplings are given whole. In the model, parallel spins lie 95 meV per spin above this order, with the structure held.", "This order isn't quite stable in the model, but cooling it in UppASD finds nothing that is lower by a thousandth of its energy.", "In one direction its order has next to no stiffness, since its layers or chains are hardly coupled or since couplings cancel, and a lone layer or chain of such spins never quite orders. So the Monte Carlo's figure is only an estimate: the temperature at which the order spreads across the finite sample that was simulated, or across one of its layers. Whether and where the real crystal orders would depend on its anisotropy and on quantum fluctuations, which are left out.", "The magnons are from linear spin-wave theory without anisotropy. The long waves' speed in the slowest direction couldn't be settled.", "The response is on a k-mesh of 72 points, with a smearing of 0.05 eV.", "On Cu, r²SCAN's magnons are probably too high, as Sr₂CuO₂Cl₂'s are by nearly half."]}, "run_times": {"this_property": ["Our DFT code, r²SCAN single point (26 atoms, 48 k-points, spin-polarised, light settings): 33 s on 16 vCPUs (AMD EPYC).", "Our DFT code, r²SCAN single point with exchange couplings (26 atoms, 72 k-points, spin-polarised): 3.6 min on 16 vCPUs (Intel Xeon).", "UppASD, classical Heisenberg Monte Carlo temperature scan with the model's ground state and spin waves (4 spins and 264 couplings per cell, supercells of some thousands of spins): 4.0 min on 2 vCPUs (AMD EPYC).", "Together these used 74 vCPU-minutes."]}}